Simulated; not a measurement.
{"formula": "CdCN3H6Br3", "space_group": "C2/c", "property": "Seebeck coefficient against doping and temperature", "of": {"carriers": "electrons"}, "method": {"name": "Boltzmann equation at a constant relaxation time, on HSE06's bands with spin–orbit coupling, as our own script fitted them to its levels and r²SCAN's", "program": "The DFT code and BoltzTraP2 26.3.1", "known_error": "In our only tests with gaps over 1 eV in r²SCAN, on three oxides and TiCoSb, whose gaps reach 2.2 eV, it fell short of all 14 measured coefficients, typically by a third. Our checks add no k-points between the lines that a note describes, so a value can occasionally be off by several times what they show, above all where many bands cross near an edge, as in a supercell."}, "notes": ["Each mass is that of one parabolic band with as many electrons and the same conductivity or Seebeck coefficient.", "The values without an axis are for grains of all orientations side by side. In so low a symmetry the axes are the conductivity's principal ones, which are found anew at each doping and temperature.", "While one sign of carrier conducts, the coefficient depends on how the relaxation time changes with energy, and not on its length. The second set of values has scattering in proportion to the density of states, which in doped crystals missed measurements by more, nearly always falling short, and sometimes had the wrong sign.", "The highest power factor is sought among the dopings of 10¹⁷ to 10²¹ per cm³ that give the coefficient the carriers' own sign, and leave the Fermi level within 0.5 eV of the gap.", "Doping only moves the Fermi level in the static crystal's bands, which is crude at 10²¹ per cm³. Phonon drag and polarons are left out, and whether the crystal can be so doped or so heated isn't calculated.", "The remaining notes are on the crystal's structure and ground state.", "The gap in r²SCAN+rVV10 is typically 20 to 30% too narrow, by our tests."], "caution": "Some of these results are doubtful; see the notes after them.", "values": {"net_doping_per_cm3": [1e+18, 1e+19, 1e+20, 1e+21], "seebeck_coefficient_microvolt_per_K": {"300 K": [-394, -204, -64, null], "600 K": [-484, -289, -118, null], "900 K": [-539, -342, -160, null]}, "seebeck_coefficient_with_scattering_by_density_of_states_microvolt_per_K": {"300 K": [-348, -162, -37, null], "600 K": [-434, -239, -75, null], "900 K": [-483, -287, -107, null]}, "seebeck_coefficient_by_axis_microvolt_per_K": {"best conducting": {"300 K": [-394, -204, -64, null], "600 K": [-485, -289, -118, null], "900 K": [-538, -342, -159, null]}, "second": {"300 K": [-394, -204, -64, null], "600 K": [-484, -289, -118, null], "900 K": [-538, -342, -159, null]}, "third": {"300 K": [-394, -204, -64, null], "600 K": [-485, -290, -119, null], "900 K": [-540, -343, -162, null]}}, "conductivity_over_relaxation_time_1e18_per_ohm_m_s": {"300 K": [0.06, 0.59, 5.4, null], "600 K": [0.056, 0.56, 5.2, null], "900 K": [0.053, 0.52, 4.9, null]}, "conductivity_over_relaxation_time_by_axis_1e18_per_ohm_m_s": {"best conducting": {"300 K": [0.068, 0.67, 6.2, null], "600 K": [0.064, 0.64, 6.0, null], "900 K": [0.06, 0.6, 5.6, null]}, "second": {"300 K": [0.061, 0.6, 5.5, null], "600 K": [0.057, 0.57, 5.3, null], "900 K": [0.054, 0.53, 5.0, null]}, "third": {"300 K": [0.05, 0.49, 4.6, null], "600 K": [0.047, 0.47, 4.4, null], "900 K": [0.044, 0.44, 4.1, null]}}, "fermi_level_above_the_conduction_band_bottom_eV": {"300 K": [-0.05, 0.02, 0.16, null], "600 K": [-0.16, -0.04, 0.14, null], "900 K": [-0.29, -0.11, 0.11, null]}, "conductivity_mass_in_electron_masses": {"300 K": [0.47, 0.48, 0.52, null], "600 K": [0.5, 0.5, 0.54, null], "900 K": [0.53, 0.54, 0.57, null]}, "seebeck_mass_in_electron_masses": {"300 K": [0.46, 0.46, 0.47, null], "600 K": [0.47, 0.47, 0.48, null], "900 K": [0.47, 0.47, 0.48, null]}, "highest_power_factor_over_relaxation_time_1e10_W_per_m_K2_s": {"300 K": 2.8, "600 K": 7.4, "900 K": 13}, "doping_at_that_power_factor_per_cm3": {"300 K": 3e+19, "600 K": 7e+19, "900 K": 1e+20}, "seebeck_coefficient_at_that_power_factor_microvolt_per_K": {"300 K": -133, "600 K": -140, "900 K": -147}, "gap_of_these_bands_eV": 4.44}, "structure": {"cell": {"a": 7.485, "b": 16.023, "c": 7.387, "beta": 109.73}, "sites": [["Cd", "4e", 0, 0.0493, 0.25], ["C", "4e", 0, 0.6855, 0.25], ["N", "4e", 0, 0.7685, 0.25], ["N", "8f", 0.0191, 0.3561, 0.9109], ["H", "8f", 0.0074, 0.1997, 0.8701], ["H", "8f", 0.0243, 0.3254, 0.0321], ["H", "8f", 0.0347, 0.4187, 0.9151], ["Br", "4e", 0, 0.2108, 0.25], ["Br", "8f", 0.2376, 0.0449, 0.6461]], "relaxed_in": "r²SCAN+rVV10", "starting_structure": "a calculated one from the Materials Project"}, "ground_state": {"method": "r²SCAN+rVV10", "program": "dft", "energy_above_hull_meV_per_atom": 20, "magnetic_order": "none"}, "notes_on_the_results": {"notes": ["The bands are r²SCAN's, corrected by a fit to HSE06's own levels at 36 k-points. Near the edges the fit misses a point that is left out of it by about 4 meV, on average.", "The bands have a gap of 4.44 eV, against a gap of 3.81 eV in r²SCAN with spin–orbit coupling.", "Within 0.3 eV of their bottom, the conduction bands have minima at Γ (one valley).", "The sums count the calculated bands' states within 1.2 eV of the band edges, with BoltzTraP2's limit on the Fermi function's argument (fd._FD_XMAX) set to 60. For the second set, our script finds the mean squared velocity at each energy in bins of 0.005 meV, on up to eight randomly shifted k-meshes.", "BoltzTraP2 interpolated the bands from 784 k-points that symmetry leaves distinct, and misses further points near the edges by about 2 meV. The crystal's lattice planes lie up to 8.0 Å apart, so each k-point near a band edge was put on a line of 12 across the zone, at right angles to those planes. As a check, the sums were repeated with lines of half as many, and with a Fourier series that is smoother from one line to the next, each time with other random shifts. That changes the given tables of Seebeck coefficients and conductivities by 1% or less, with a coefficient's size taken as at least 86 μV/K and at most 500.", "A null Seebeck coefficient at one doping is where the Fermi level would lie over 0.5 eV beyond the gap, which wasn't calculated."]}, "run_times": {"this_property": ["r²SCAN single point (28 atoms, 3×3×3 k-mesh): 15 s on 4 vCPUs (AMD EPYC).", "r²SCAN single point (28 atoms, 108 k-points): 10 s on 16 vCPUs (AMD EPYC).", "r²SCAN single point with band energies, 3 runs (28 atoms, 3×3×3 k-mesh): from 8 s (bands at 15 k-points) to 13 s (bands at 81 k-points) on 16 vCPUs (AMD EPYC), summing to 30 s.", "r²SCAN+SOC single point with band energies, 7 runs (28 atoms, 3×3×3 k-mesh): from 18 s (bands at 6 k-points) to 85 s (bands at 58 k-points) on 16 vCPUs, summing to 5.8 min.", "Gaussian-process model of a hybrid's correction to the bands, 3 runs: 1 to 3 s each on 4 vCPUs (AMD EPYC), summing to 6 s.", "HSE06+SOC single point with band energies, 2 runs (28 atoms, 12 k-points, light settings): 2.0 min (bands at 12 k-points) and 3.0 min (bands at 18 k-points) on 32 vCPUs (Intel Xeon).", "r²SCAN+SOC single point with band energies, 4 runs (28 atoms, 3×3×3 k-mesh): from 49 s (bands at 117 k-points) to 3.7 min (bands at 118 k-points) on 16 vCPUs (Intel Xeon), summing to 9.8 min.", "BoltzTraP2, band interpolation and Boltzmann transport, 3 runs (28 atoms, 15 bands): from 17 s (784 irreducible k-points) to 21 s (528 irreducible k-points) on 4 vCPUs (AMD EPYC), summing to 55 s.", "BoltzTraP2, band interpolation and search for valleys (28 atoms, 15 bands, 319 irreducible k-points): 3 s on 4 vCPUs (AMD EPYC).", "Together these used 7.1 vCPU-hours."]}}